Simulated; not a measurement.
{"material": "amorphous SiO₂/largely crystalline HfO₂ with an oxide layer of Ta, at 3.6×10¹⁴ cations/cm²", "family": "thinner and thicker dipole layers between amorphous silica and largely crystalline hafnia", "design": {"dopant": "Ta", "codopant": null, "share": 50, "cations": 4}, "added_cations_1e14_per_cm2": {"Ta": 3.63}, "method": "Learned potentials made this structure. NEP89 quenched the two films, and PET-MAD relaxed them, and then, with every mass set to 25 u, melted the middle of the stack at 5000 K, held it at 3200 K for 4.5 ps, cooled it to 1400 K in 9 ps and then to 100 K, and relaxed it. r²SCAN at 500 eV (PAW, Γ point, dipole correction) then relaxed it for up to 12 steps, towards 0.12 eV/Å. Atoms tagged 0 stayed where the potentials put them, and those tagged 2 moved as one body. The undoped stacks' and crystalline oxides' values were calculated beforehand in the DFT code, with the same PAW files. A threshold shift is the vacuum step of a blank, which is the same stack with a layer of HfO₂, less this stack's. The blank's layer has as many cations as this one. What HSE06 adds to the blank is taken from a blank with eight. No cell was tested for whether bonds still join the silica to the hafnia.", "check_against_measurements": "At this dose the method failed its check. With La, Al and Y, mean shifts from the blank were 0.165 V off, where predicting no shift gives 0.166, though the three came out in the measured order. From the stack with no layer, which wasn't the check's zero, they were 0.05 V off. The measured values were interpolated or scaled from other doses, and the other elements and quantities are unchecked at this one. Measured with Ta alone, in other stacks: about +0.1 V from a cap of unknown dose (Sato et al., VLSI Symposium 2008).", "limits": "There is no silicon channel, gate metal or fixed charge, and the layer was put at the interface by hand. The potentials have no explicit long-range electrostatics. PET-MAD's energies favour large dipoles more than r²SCAN's do, so it probably exaggerates differences between layers. The slab's free faces can set its gap. The melt's height is fixed by an assumed volume for each oxide, which the added thickness mostly repeats.", "note": "This is one small glass. Its step scatters from glass to glass by 0.6 to 1.2 V, depending on the layer, so only the mean of many is a prediction. A state's shares are as the DFT code divides it among the atoms, and another division would give other shares.", "zero_of_the_shifts": "The blank only adds HfO₂ to HfO₂, which should shift nothing, yet its vacuum step lies 0.21 ± 0.05 V from that of the stack with no layer, for an unknown cause. So the zero of these shifts is unsure by about that much, and those from the blank were mostly more negative than the measured ones.", "threshold_shift_of_all_cells_V": {"mean": -0.264, "standard_error": 0.068, "cells": 128, "mean_from_the_stack_with_no_layer": -0.051}, "r2SCAN": {"vacuum_step_hafnia_less_silica_eV": -1.711, "slab_gap_eV": 4.288, "highest_filled_state_shares": {"Si": 0.0, "O": 0.96, "Hf": 0.04, "Ta": 0.0}, "lowest_empty_state_shares": {"Si": 0.0, "O": 0.35, "Hf": 0.09, "Ta": 0.55}, "threshold_shift_V": 1.109, "largest_force_left_eV_per_angstrom": 0.073, "dopants": {"Ta": {"effective_coordination_number": 4.44, "oxygen_bond_angstrom": 1.892, "share_of_its_oxygens_on_Si": 0.29, "share_of_its_oxygens_on_Hf": 0.59}}, "Si_O_Si_bridges": 45, "oxygens_on_one_Si": 6, "O_O_bonds": 0}, "structure_from_the_learned_potentials": {"cell_angstrom": [10.5, 10.5, 28.0], "elements": "Si Si O O O O O Si O O Si O O O Si O O O Si O O Si Si O O O O Si O O O O Si O Si O Si O Si O O O O O Si O Si Si Si O O Si Si O O O O O O Si O O O O O Si O Si Si O Si O O O O Hf O Hf Hf Hf O O O O O O Hf Hf Hf O O O Hf Hf Hf O O O O O Hf O O O O Hf Hf O O Hf O Hf O O O Hf Hf O O O Hf Hf O O Hf O Hf Hf O Hf O Hf O O O O O O O O O O O O Ta O O Ta O O O O Ta O O Ta O O", "tags": "00011101010000001100100100011011000111101101111110000000010110110001011022212212211211211212211211212222111122221212121212111122212211111111222211111111111111", "positions_angstrom": [[7.484, 8.54, 6.117], [7.099, 0.85, 6.105], [1.597, 6.34, 5.774], [5.705, 0.667, 11.846], [5.64, 4.084, 12.007], [8.314, 10.42, 11.375], [4.735, 9.194, 8.783], [1.457, 8.041, 10.984], [6.748, 2.186, 5.239], [0.316, 0.598, 10.856], [2.865, 2.581, 6.242], [6.34, 3.605, 7.349], [8.898, 7.745, 6.163], [1.711, 3.65, 5.805], [1.023, 4.974, 6.416], [5.766, 0.5, 7.005], [3.268, 5.034, 12.651], [8.095, 4.713, 11.808], [5.43, 6.338, 5.88], [4.28, 2.982, 5.601], [7.326, 2.405, 10.791], [6.027, 9.98, 8.255], [9.657, 0.68, 7.935], [9.98, 2.924, 11.403], [5.428, 6.012, 7.495], [2.886, 7.628, 7.731], [1.308, 4.886, 8.018], [4.051, 3.916, 11.787], [1.59, 6.624, 10.191], [9.919, 5.189, 6.224], [6.674, 0.303, 9.442], [10.205, 4.875, 13.165], [6.574, 5.019, 8.132], [10.076, 2.051, 8.73], [5.82, 3.424, 5.808], [1.656, 2.74, 10.061], [7.018, 0.815, 10.91], [3.713, 2.436, 12.375], [3.754, 5.812, 14.016], [6.456, 7.503, 5.45], [3.848, 1.28, 10.059], [10.111, 5.163, 10.224], [7.07, 8.876, 7.665], [4.242, 7.304, 13.655], [6.905, 3.948, 11.047], [6.562, 4.742, 9.689], [9.686, 4.49, 11.647], [4.113, 1.022, 11.663], [9.689, 9.963, 10.596], [3.097, 2.569, 7.841], [2.08, 8.963, 5.645], [1.762, 10.338, 6.475], [2.645, 7.499, 6.126], [8.332, 1.097, 7.125], [2.472, 10.2, 7.919], [7.482, 9.965, 5.305], [10.321, 6.966, 8.175], [2.488, 8.929, 10.109], [4.007, 6.961, 5.437], [0.61, 5.885, 9.15], [1.928, 8.037, 12.517], [2.395, 1.121, 5.721], [9.4, 9.989, 8.997], [3.828, 3.913, 10.163], [0.201, 0.15, 6.805], [9.241, 6.435, 7.053], [7.943, 5.784, 7.745], [0.225, 2.09, 10.246], [3.154, 8.936, 8.653], [10.389, 8.556, 10.976], [3.126, 2.615, 9.444], [5.884, 4.93, 5.152], [5.66, 4.17, 20.831], [5.662, 7.67, 20.824], [8.188, 0.676, 21.025], [0.184, 7.692, 18.718], [8.185, 7.675, 21.022], [4.404, 0.67, 22.408], [5.415, 0.554, 18.775], [9.653, 4.172, 22.42], [2.934, 7.667, 21.015], [1.559, 9.448, 19.09], [4.295, 5.888, 18.924], [0.413, 0.683, 20.827], [2.775, 5.787, 15.276], [4.314, 2.294, 18.675], [4.405, 4.168, 22.414], [8.153, 2.262, 17.25], [2.824, 9.299, 17.321], [5.693, 2.422, 22.788], [4.091, 7.658, 17.095], [0.409, 4.17, 20.837], [9.654, 7.673, 22.409], [8.143, 6.129, 17.366], [0.311, 4.305, 18.703], [3.254, 2.416, 22.843], [1.783, 0.708, 17.235], [9.572, 2.693, 18.535], [0.445, 9.425, 22.771], [6.78, 3.932, 16.978], [1.822, 9.421, 21.304], [0.411, 7.669, 20.827], [2.938, 0.673, 21.018], [3.255, 9.418, 22.829], [1.585, 5.947, 19.152], [0.269, 0.657, 18.668], [5.562, 4.163, 18.756], [7.978, 5.68, 15.243], [8.504, 5.928, 22.842], [9.657, 0.674, 22.412], [5.664, 0.68, 20.829], [1.818, 2.42, 21.317], [9.572, 9.436, 19.002], [5.693, 9.421, 22.776], [6.825, 0.725, 17.321], [7.07, 5.923, 21.314], [2.8, 2.447, 17.382], [8.185, 4.173, 21.034], [6.822, 7.66, 17.317], [3.255, 5.923, 22.84], [5.361, 7.639, 18.706], [7.072, 9.425, 21.312], [6.861, 2.473, 19.164], [9.316, 7.752, 17.123], [8.128, 9.39, 17.5], [4.322, 4.305, 17.083], [4.402, 7.668, 22.404], [1.817, 5.917, 21.316], [8.506, 9.424, 22.84], [2.867, 6.002, 17.333], [0.444, 5.925, 22.788], [7.069, 2.424, 21.319], [4.227, 9.402, 18.962], [9.352, 0.584, 17.145], [4.522, 0.078, 16.784], [8.901, 2.928, 15.384], [9.503, 5.922, 18.927], [6.856, 5.779, 19.063], [6.815, 9.437, 19.161], [1.53, 2.421, 19.179], [8.506, 2.423, 22.848], [5.693, 5.922, 22.78], [0.445, 2.42, 22.791], [2.934, 4.169, 21.031], [5.279, 3.511, 15.579], [4.965, 9.822, 14.105], [1.77, 4.132, 17.285], [5.909, 0.158, 15.426], [3.76, 2.45, 15.531], [1.569, 7.638, 17.251], [2.503, 9.278, 15.223], [6.359, 1.993, 15.012], [9.414, 4.628, 14.947], [3.206, 10.392, 12.33], [10.004, 5.009, 16.676], [3.265, 8.945, 13.612], [7.401, 9.613, 15.516], [5.119, 4.94, 14.445]]}, "structure_after_r2SCAN": {"cell_angstrom": [10.5, 10.5, 28.0], "elements": "Si Si O O O O O Si O O Si O O O Si O O O Si O O Si Si O O O O Si O O O O Si O Si O Si O Si O O O O O Si O Si Si Si O O Si Si O O O O O O Si O O O O O Si O Si Si O Si O O O O Hf O Hf Hf Hf O O O O O O Hf Hf Hf O O O Hf Hf Hf O O O O O Hf O O O O Hf Hf O O Hf O Hf O O O Hf Hf O O O Hf Hf O O Hf O Hf Hf O Hf O Hf O O O O O O O O O O O O Ta O O Ta O O O O Ta O O Ta O O", "tags": "00011101010000001100100100011011000111101101111110000000010110110001011022212212211211211212211211212222111122221212121212111122212211111111222211111111111111", "positions_angstrom": [[7.484, 8.54, 6.117], [7.099, 0.85, 6.105], [1.597, 6.34, 5.774], [5.807, 0.754, 11.824], [5.73, 3.953, 11.97], [8.384, 10.444, 11.37], [4.735, 9.194, 8.783], [1.485, 8.013, 11.009], [6.748, 2.186, 5.239], [0.397, 0.567, 10.806], [2.865, 2.581, 6.242], [6.34, 3.605, 7.349], [8.898, 7.745, 6.163], [1.711, 3.65, 5.805], [1.023, 4.974, 6.416], [5.766, 0.5, 7.005], [3.406, 5.018, 12.597], [8.176, 4.655, 11.821], [5.43, 6.338, 5.88], [4.28, 2.982, 5.601], [7.444, 2.41, 10.658], [6.027, 9.98, 8.255], [9.657, 0.68, 7.935], [10.043, 2.878, 11.394], [5.428, 6.012, 7.495], [2.886, 7.628, 7.731], [1.308, 4.886, 8.018], [4.137, 3.873, 11.736], [1.574, 6.591, 10.22], [9.919, 5.189, 6.224], [6.715, 0.267, 9.438], [10.412, 4.883, 13.035], [6.574, 5.019, 8.132], [10.076, 2.051, 8.73], [5.82, 3.424, 5.808], [1.712, 2.721, 10.057], [7.106, 0.838, 10.866], [3.732, 2.413, 12.325], [3.994, 5.789, 13.916], [6.456, 7.503, 5.45], [3.929, 1.276, 10.016], [10.105, 5.105, 10.152], [7.07, 8.876, 7.665], [4.459, 7.268, 13.479], [6.996, 3.925, 11.004], [6.604, 4.775, 9.698], [9.764, 4.45, 11.595], [4.209, 1.027, 11.615], [9.746, 9.95, 10.588], [3.097, 2.569, 7.841], [2.08, 8.963, 5.645], [1.762, 10.338, 6.475], [2.645, 7.499, 6.126], [8.332, 1.097, 7.125], [2.472, 10.2, 7.919], [7.482, 9.965, 5.305], [10.321, 6.966, 8.175], [2.488, 8.899, 10.103], [4.007, 6.961, 5.437], [0.613, 5.883, 9.138], [2.026, 8.014, 12.521], [2.395, 1.121, 5.721], [9.429, 9.976, 8.994], [3.893, 3.904, 10.121], [0.201, 0.15, 6.805], [9.241, 6.435, 7.053], [7.943, 5.784, 7.745], [0.281, 2.066, 10.22], [3.154, 8.936, 8.653], [10.424, 8.546, 11.012], [3.175, 2.604, 9.43], [5.884, 4.93, 5.152], [6.088, 4.116, 20.678], [6.09, 7.617, 20.672], [8.616, 0.623, 20.873], [0.553, 7.652, 18.582], [8.613, 7.621, 20.87], [4.832, 0.616, 22.256], [5.806, 0.491, 18.62], [10.081, 4.119, 22.268], [3.362, 7.613, 20.863], [1.952, 9.402, 18.961], [4.696, 5.832, 18.802], [0.841, 0.629, 20.674], [3.044, 5.785, 15.19], [4.721, 2.243, 18.538], [4.833, 4.114, 22.261], [8.521, 2.214, 17.153], [3.185, 9.25, 17.204], [6.122, 2.368, 22.636], [4.453, 7.606, 16.977], [0.837, 4.117, 20.685], [10.082, 7.62, 22.257], [8.524, 6.088, 17.24], [0.693, 4.249, 18.566], [3.682, 2.362, 22.69], [2.152, 0.669, 17.113], [9.989, 2.606, 18.42], [0.873, 9.371, 22.619], [7.091, 3.806, 16.822], [2.25, 9.367, 21.152], [0.84, 7.615, 20.674], [3.366, 0.62, 20.865], [3.683, 9.364, 22.677], [1.984, 5.879, 19.01], [0.644, 0.622, 18.523], [5.933, 4.099, 18.605], [8.274, 5.587, 15.169], [8.932, 5.875, 22.689], [10.085, 0.621, 22.259], [6.092, 0.627, 20.676], [2.246, 2.367, 21.164], [9.958, 9.393, 18.834], [6.121, 9.368, 22.623], [7.167, 0.715, 17.12], [7.498, 5.869, 21.161], [3.183, 2.407, 17.258], [8.613, 4.12, 20.882], [7.19, 7.61, 17.176], [3.683, 5.87, 22.687], [5.741, 7.59, 18.564], [7.5, 9.371, 21.16], [7.287, 2.42, 19.017], [9.686, 7.704, 16.973], [8.5, 9.346, 17.306], [4.67, 4.255, 16.947], [4.83, 7.614, 22.251], [2.245, 5.864, 21.164], [8.934, 9.37, 22.688], [3.235, 5.949, 17.226], [0.872, 5.871, 22.635], [7.498, 2.371, 21.166], [4.62, 9.351, 18.845], [9.71, 0.542, 17.001], [4.884, 0.012, 16.653], [9.195, 2.86, 15.257], [9.901, 5.882, 18.801], [7.258, 5.705, 18.905], [7.225, 9.413, 18.991], [1.944, 2.377, 19.046], [8.934, 2.369, 22.695], [6.121, 5.868, 22.628], [0.874, 2.366, 22.638], [3.362, 4.116, 20.879], [5.617, 3.472, 15.408], [5.207, 9.748, 13.994], [2.13, 4.07, 17.141], [6.223, 0.121, 15.242], [4.102, 2.403, 15.404], [1.934, 7.589, 17.136], [2.763, 9.249, 15.147], [6.63, 1.946, 14.746], [9.72, 4.553, 14.837], [3.366, 10.34, 12.258], [10.339, 4.92, 16.566], [3.467, 8.898, 13.522], [7.72, 9.576, 15.344], [5.37, 4.938, 14.327]]}, "run_times": ["melt and quench of 2 cells with the learned potential PET-MAD, 64 runs (158 atoms): 1,997 to 5,531 s each on 4 vCPUs (AMD EPYC, Intel Xeon).", "r²SCAN relaxation, 128 runs (158 atoms): 118 to 1,079 s each on 16 vCPUs (AMD EPYC, Intel Xeon).", "HSE06 single point, 4 runs (158 atoms): 459 to 984 s each on 16 vCPUs (AMD EPYC, Intel Xeon)."]}